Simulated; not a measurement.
{"formula": "Pt3Bi4Te2", "space_group": "P31m", "property": "band gap", "method": {"name": "HSE06, without phonons or spin–orbit coupling, but for the values that name the coupling", "program": "dft", "known_error": "In our tests HSE06 closed several narrow gaps, of up to 0.3 eV, and an optical one of 0.75 eV. A zero can also be false where the real crystal has a lower symmetry."}, "notes": ["The calculation keeps the crystal's symmetry, so it could miss a gap that needs orbitals or charges to order, or atoms to pair."], "values": {"band_gap_eV": 0.0, "band_gap_with_spin_orbit_eV": 0.0}, "structure": {"cell": {"a": 7.07, "c": 5.463}, "sites": [["Pt", "3c", 0.3393, 0, 0], ["Bi", "1a", 0, 0, 0.2545], ["Bi", "3c", 0.6788, 0, 0.7325], ["Te", "2b", "1/3", "2/3", 0.2402]], "relaxed_in": "r²SCAN+rVV10", "starting_structure": "a calculated one, made by putting other elements into a structure from the Materials Project or the Crystallography Open Database and relaxing it with the learned potential PET-OMat"}, "ground_state": {"method": "r²SCAN+rVV10", "program": "dft", "energy_above_hull_meV_per_atom": 27, "band_gap_eV": 0.0, "band_gap_with_spin_orbit_eV": 0.0, "magnetic_order": "none"}, "notes_on_the_results": {"notes": ["When HSE06 is made self-consistent with spin–orbit coupling, there is still no gap."]}, "run_times": {"this_property": ["HSE06 single point with band energies (9 atoms, 80 k-points, bands at 7 k-points): 59 s on 16 vCPUs (AMD EPYC).", "HSE06 single point (9 atoms, 80 k-points): 33 s on 16 vCPUs (Intel Xeon).", "r²SCAN+SOC single point with band energies (9 atoms, 150 k-points, with a search for the band edges over many further k-points): 18 s on 16 vCPUs (AMD EPYC).", "HSE06+SOC single point with band energies (9 atoms, 80 k-points, bands at 5 k-points): 6.4 min on 32 vCPUs (AMD EPYC).", "r²SCAN single point, 2 runs (9 atoms): 10 s (80 k-points) and 26 s (441 k-points) on 4 vCPUs (AMD EPYC).", "r²SCAN single point with band energies (9 atoms, 252 k-points, bands at 138 k-points): 17 s on 16 vCPUs (AMD EPYC).", "Together these used 4.0 vCPU-hours."]}}